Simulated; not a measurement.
{"formula": "Sb", "space_group": "R-3m", "property": "Raman spectrum", "method": {"name": "harmonic modes at Γ, from force constants by displacements in r²SCAN+rVV10", "program": "The DFT code, with our own scripts for the modes and their symmetries", "known_error": "In our tests on 8 metals, half of 23 measured Raman lines were met within 2.1%, but three were 13 to 15% off."}, "notes": ["The lines' areas aren't calculated.", "The k-points can move a metal's low modes far: in our tests a denser mesh raised one by half in one metal, and made a large imaginary one real in another.", "The values leave out spin–orbit coupling."], "caution": "Some of these results are doubtful; see the notes after them.", "structure": {"cell": {"a": 4.328, "c": 11.342}, "sites": [["Sb", "6c", 0, 0, 0.2333]], "relaxed_in": "r²SCAN+rVV10", "starting_structure": "a measured one from the Crystallography Open Database"}, "values": {"lines_allowed_by_symmetry": 2, "strongest_line_cm-1": null, "strongest_line_percent_of_area": null, "strongest_line_efficiency_1e-9_per_cm_per_sr": null, "total_efficiency_1e-9_per_cm_per_sr": null, "lines": [{"frequency_cm-1": 105, "symmetry": "Eg"}, {"frequency_cm-1": 153, "symmetry": "A1g"}], "optical_modes_by_where_symmetry_allows_them": {"Raman": "A1g + Eg"}}, "measured": ["The measured highest Raman-active phonon that isn't an LO mode is 150 cm⁻¹, at room temperature, by Raman spectroscopy, on crystalline antimony of 99.999% purity (Wang et al., arXiv:cond-mat/0608676, 2006).", "A measured frequency includes anharmonicity, which a harmonic one leaves out, and a mode that the measurement doesn't see can lie higher."], "ground_state": {"method": "r²SCAN+rVV10", "program": "dft", "energy_above_hull_meV_per_atom": 0, "magnetic_order": "none"}, "notes_on_the_results": {"notes": ["This crystal's measured lines, matched by symmetry and order, are from Wang et al. (arXiv:cond-mat/0608676; at 300 K).", "In r²SCAN+rVV10 the crystal has no gap, so any laser would be in resonance.", "A separate calculation of its harmonic spectrum, by frozen waves, found no imaginary mode at its own wavevectors."]}, "run_times": {"this_property": ["r²SCAN+rVV10 finite-difference Γ-point phonons with their ground state (2 atoms, 15×15×15 k-mesh): 69 s on 16 vCPUs (Intel Xeon)."]}}